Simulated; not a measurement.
{"formula": "KCaPrCl6", "space_group": "P-31c", "property": "electric field gradients and quadrupole couplings", "method": {"name": "r²SCAN+rVV10", "program": "our DFT code", "known_error": "In our tests on 74 crystals, 83 quadrupole couplings of various elements lay typically 10% from the measured ones, and within 25% four times in five, though small ones can be far off."}, "notes": ["The gradients are for atoms at rest. Vzz is the tensor's principal value of largest size. A coupling is the size of eQVzz/h, for the isotope's tabulated quadrupole moment Q (Stone, IAEA, INDC(NDS)-0833, 2021).", "Any hyperfine field from the 4f moments of Pr is left out.", "The remaining notes are on the crystal's structure and ground state.", "Pr is calculated as trivalent, with its 4f electrons held in the core, so their moment and levels are left out. Its PAW file is pslibrary's, regenerated with an added f projector that was set by agreement with VASP.", "The gap in r²SCAN+rVV10 is usually too narrow, but the 4f levels that are left out, above all Pr's and Tb's, can really lie inside a wide gap, and make the real one narrower still."], "values": {"sites": {"K": {"Vzz_1e21_V_per_m2": 0.38, "asymmetry": 0.0, "isotope": "39K", "quadrupole_coupling_size_MHz": 0.56, "highest_NQR_line_MHz": 0.28}, "Ca": {"Vzz_1e21_V_per_m2": 0.33, "asymmetry": 0.0, "isotope": "43Ca", "quadrupole_coupling_size_MHz": 0.329, "highest_NQR_line_MHz": 0.07}, "Pr": {"Vzz_1e21_V_per_m2": null}, "Cl": {"Vzz_1e21_V_per_m2": -2.96, "asymmetry": 0.4, "Vzz_axis": "at 83° to its shortest bond (to Ca)", "isotope": "35Cl", "quadrupole_coupling_size_MHz": 5.85, "highest_NQR_line_MHz": 3.0}}}, "structure": {"cell": {"a": 7.191, "c": 12.736}, "sites": [["K", "2b", 0, 0, 0], ["Ca", "2c", "1/3", "2/3", 0.25], ["Pr", "2d", "2/3", "1/3", 0.25], ["Cl", "12i", 0.0043, 0.3673, 0.1307]], "relaxed_in": "r²SCAN+rVV10", "starting_structure": "a calculated one from the Alexandria database"}, "ground_state": {"method": "r²SCAN+rVV10", "program": "our DFT code", "energy_above_hull_meV_per_atom": 68, "magnetic_order_without_4f_moments": "none"}, "notes_on_the_results": {"notes": ["In 10²¹ V/m², Vzz comes out as +3.49 (asymmetry 0.00) at Pr. That isn't given as a value, since the 4f electrons are frozen as a round shell, which leaves out their own gradient.", "By Löwdin's projections, Cl's p orbital along the axis of Vzz holds 1.89 electrons, and the two across it 1.83 each on average. These counts move charge from anions to cations, so they compare only between sites with like neighbours, and to about 0.03 electron. In our tests an imbalance of under 0.2 electron followed the gradient poorly."]}, "run_times": {"this_property": ["Our DFT code, r²SCAN+rVV10 single point with electric field gradients (18 atoms, 75 k-points): 21 s on 16 vCPUs (Intel Xeon).", "Our DFT code, r²SCAN+rVV10 single point (18 atoms, 75 k-points): 19 s on 16 vCPUs (Intel Xeon).", "Together these used 11 vCPU-minutes."]}}